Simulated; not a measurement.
{"formula": "NaCaIrH6", "space_group": "F-43m", "property": "lattice thermal conductivity", "of": {"temperature_K": 600}, "method": {"name": "the phonons' Boltzmann equation with three-phonon, four-phonon and isotope scattering, and wave-like tunnelling between branches, on forces from r²SCAN", "program": "The DFT code, phono3py 4.13 and FourPhonon 1.3, with our own scripts for the force constants", "known_error": "In our tests near 300 K, some in PBEsol, crystals that were too anharmonic for this method or had imaginary modes came out at 0.3 to 4 times the measured value."}, "notes": ["The crystal is taken as perfectly ordered, and any mixing of its elements on one kind of site, as in a solid solution, would usually lower the conductivity, and greatly if their masses differ widely.", "Wavevectors q are in the reciprocal axes of the conventional cell.", "The values leave out spin–orbit coupling.", "The remaining notes are on the crystal's structure and ground state.", "The gap in r²SCAN is typically 20 to 30% too narrow, by our tests.", "With spin–orbit coupling a gap in r²SCAN is usually too narrow, so it needn't be nearer the real one than the gap without."], "caution": "Some of these results are doubtful; see the notes after them.", "values": {"conductivity_W_per_m_K": null}, "structure": {"cell": {"a": 7.175}, "sites": [["Na", "4a", 0, 0, 0], ["Ca", "4b", 0.5, 0.5, 0.5], ["Ir", "4c", 0.25, 0.25, 0.25], ["H", "24g", 0.0177, 0.25, 0.25]], "relaxed_in": "r²SCAN", "starting_structure": "a calculated one from the Materials Project"}, "ground_state": {"method": "r²SCAN", "program": "dft", "energy_above_hull_meV_per_atom": 0, "magnetic_order": "none"}, "notes_on_the_results": {"notes": ["The conductivity isn't settled, since the calculation gives its phonons a mean width of 15.9% of their frequencies, counting none as over 100%, which is too wide for the method, whose limit is 8%. That width may be the method's error, since the crystal has stiff bonds, with phonons up to 2086 cm⁻¹, and where such bonds swing, as in a molecular ion, this method can overstate four-phonon scattering. Without four-phonon scattering, whose calculated rates are unsure once they are so high, the mean width would be 1.5%. The fitted force constants give no imaginary phonon.", "The solution itself came to 4.03 W/(m K), as a mean over directions. That and the figures below may be far off, and count as no values. In our tests, crystals that were too anharmonic mostly came out at 0.4 to 0.9 times their measured conductivities, but CuI at 4 times. The force constants were fitted to the forces in 72 randomly displaced supercells, with Born charges found by perturbation theory with r²SCAN.", "The heat capacity is 2.88 MJ/(m³ K). In displacements as large as classical thermal motion's, the cubic forces are 27% of the harmonic ones. The strongest bonds set that figure, which says little of a loosely held atom. Over all the modes, most of which carry little heat, the phonons' widths are on average 15.9% of their frequencies, and would be 1.5% without four-phonon scattering. Four-phonon collisions make 17% of the scattering of those that carry the heat.", "Half of the heat is carried by phonons below 62 cm⁻¹, and nine tenths below 142, in a spectrum that reaches 2086 and whose widest gap runs from 934 to 1721. Half is carried by free paths of over 15 nm, in modes that hold 1.7% of the heat capacity. Half is carried by phonons that are faster than 2.3 km/s, and half by those that live longer than 7.0 ps. These medians follow whichever modes still carry the heat, so more scattering can raise them.", "By frequency, in steps of 20 cm⁻¹ from zero, the shares of the heat are 8, 22, 19, 22, 14, 6, 0, 3 and 3%, with 3% above 180. By branch, counted from the lowest at each wavevector, the first 6 carry 30, 29, 31, 1, 2 and 3%, and the other 21 together 4%.", "These are the 8 modes with the largest shares of the heat on this mesh of 1,331 wavevectors, each with its number of equivalent wavevectors, its frequency, speed and lifetime, and their joint share: branch 3 at q = (2/11, 0, 0), ×6, 36 cm⁻¹, 4.1 km/s, 40 ps, 6.7%; branch 1 at q = (2/11, 2/11, 0), ×12, 30 cm⁻¹, 2.4 km/s, 41 ps, 4.0%; branch 2 at q = (1/11, 1/11, 1/11), ×8, 19 cm⁻¹, 2.5 km/s, 42 ps, 3.8%; branch 1 at q = (1/11, 1/11, 1/11), ×8, 19 cm⁻¹, 2.5 km/s, 42 ps, 3.8%; branch 3 at q = (1/11, 1/11, 1/11), ×8, 32 cm⁻¹, 4.3 km/s, 14 ps, 3.7%; branch 3 at q = (3/11, 1/11, 1/11), ×24, 58 cm⁻¹, 3.8 km/s, 8.6 ps, 3.7%; branch 1 at q = (3/11, 3/11, 1/11), ×24, 45 cm⁻¹, 2.2 km/s, 20 ps, 2.5%; branch 3 at q = (2/11, 2/11, 0), ×12, 50 cm⁻¹, 3.9 km/s, 8.3 ps, 2.1%. The modes nearest Γ also stand for the longer waves that the mesh misses, so their shares, and those of the lowest frequencies, depend on the mesh. The four-phonon rates are sampled at random, so the lifetime and share of a mode that is scattered mostly that way can be far off.", "It would be 42% higher without four-phonon scattering, the same with one isotope of each element, and 2% lower by relaxation times, which treat every collision as resisting the flow. The rise without four-phonon scattering is more than those collisions' share suggests, partly since it rests on modes with little other scattering, which are sampled coarsely. Tunnelling between modes gives 14% of it, or 0.55 W/(m K), which is left out of the shares of the heat above. Our own correction for the longest sound waves, which phono3py's mesh samples poorly, gives 9% of the conductivity. In grains of 100 nm, whose walls scatter every phonon, it is 3.22 W/(m K), or 80% as much. That includes 0.55 W/(m K) of tunnelling, which was calculated again with the walls' scattering added to the modes' widths. Of the heat in those grains, tunnelling aside, half is carried below 69 cm⁻¹ and nine tenths below 156, and the lowest three branches carry 87%. Tunnelling isn't calculated again for the mean values without four-phonon scattering and with one isotope of each element, but is held at 0.55 W/(m K).", "By the fitted force constants, the lowest optical mode at Γ is 162 cm⁻¹, with 51% of its kinetic energy on Na, 27% on Ca and 23% on Ir; and the lowest mode of the waves that double the cell, at L, is 69 cm⁻¹, moving the atoms mostly across the wavevector, with 86% of its kinetic energy on Ir. A mode can be low because its atoms are heavy, so these shares needn't show which atom is held most loosely.", "At 600 K its phonons are strongly damped. Heat then also shifts their frequencies, which is left out, and can change the value by a third or more. The widths and the four-phonon share may be too high, and the conductivity too low, since the crystal has stiff bonds, with phonons up to 2086 cm⁻¹, and where such bonds swing, as in a molecular ion, this method can overstate four-phonon scattering. Hydrogen's zero-point motion is large, and its effect on the force constants is left out. In our test, r²SCAN gave LiH 1.5 times its measured conductivity, and NaH 3 times a pressed pellet's.", "A separate calculation of its harmonic spectrum, by frozen waves, found no imaginary mode at its own wavevectors."]}, "run_times": {"this_property": ["Drawing of randomly displaced supercells: 1 s on 4 vCPUs (AMD EPYC).", "r²SCAN single point, 44 runs: from 9 s (27 atoms, 24 k-points) to 16 s (36 atoms, 16 k-points) on 4 vCPUs (AMD EPYC), summing to 9.5 min.", "r²SCAN single point, 32 runs: from 6 s (27 atoms, 60 k-points) to 13 s (45 atoms, 36 k-points) on 16 vCPUs (AMD EPYC), summing to 4.1 min.", "r²SCAN DFPT permittivity and Born charges with their ground state (9 atoms, 5×5×5 k-mesh, further k-points of its own for the field's response): 11 s on 4 vCPUs (AMD EPYC).", "phono3py and FourPhonon, phonon Boltzmann transport with three-phonon scattering and randomly sampled four-phonon processes, after a fit of force constants to given forces (9 atoms, 1,331 three-phonon q-points): 64 s on 16 vCPUs (Intel Xeon).", "Together these used 2.0 vCPU-hours."]}}